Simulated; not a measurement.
{"material": "amorphous SiO₂/largely crystalline HfO₂ with an oxide layer of 75% Zr and 25% Gd", "family": "dipole layers between amorphous silica and largely crystalline hafnia", "design": {"dopant": "Gd", "codopant": "Zr", "share": 75}, "added_cations_1e14_per_cm2": {"Gd": 1.81, "Zr": 5.44}, "method": "Learned potentials made this structure. NEP89 quenched the two films, and PET-MAD relaxed them, and then, with every mass set to 25 u, melted the middle of the stack at 5000 K, held it at 3200 K for 4.5 ps, cooled it to 1400 K in 9 ps and then to 100 K, and relaxed it. r²SCAN in VASP at 420 eV (PAW, Γ point, dipole correction) then relaxed it for up to 12 steps, towards 0.12 eV/Å. Atoms tagged 0 stayed where the potentials put them, and those tagged 2 moved as one body. A threshold shift is the vacuum step of a blank, which is the same stack with a layer of HfO₂, less this stack's. The learned potential is poor for open 4f shells, so it melted Y in place of Gd, and only the DFT relaxation tells the two apart. There Gd is trivalent, with its 4f electrons held in the core, so their levels are left out of the gap. Our DFT code has no PAW file of Eu, Gd or Yb with 4f in the core, so VASP calculated these cells. The undoped ones are our DFT code's.", "check_against_measurements": "This method missed its check: for six elements, differences between mean shifts were 0.32 V off, where 0.25 was allowed and predicting no change gives 0.44. That supports a large change's direction, and not its size. The other quantities are unchecked. Measured with Gd alone, in other stacks: about −0.35 V from a cap of unknown dose, though +0.11 V without the gate's silicon overlayer (Caraveo-Frescas et al., Applied Physics Letters, 2012). No measured shift was compared for Zr.", "limits": "There is no silicon channel, gate metal or fixed charge, and the layer was put at the interface by hand. The potentials have no explicit long-range electrostatics. PET-MAD's energies favour large dipoles more than r²SCAN's do, so it probably exaggerates differences between layers. The slab's free faces can set its gap. The melt's height is fixed by an assumed volume for each oxide, which the added thickness mostly repeats.", "note": "This is one small glass. Its step scatters from glass to glass by 0.6 to 1.2 V, depending on the layer, so only the mean of many is a prediction. A state's shares are of its weight inside VASP's PAW spheres, and another division would give other shares.", "zero_of_the_shifts": "The blank only adds HfO₂ to HfO₂, which should shift nothing, yet its vacuum step lies 0.26 ± 0.05 V from that of the stack with no layer, for an unknown cause. So the zero of these shifts is unsure by about that much, and those from the blank were mostly more negative than the measured ones. This layer's mean shift is negative from the blank and positive from the stack with no layer, so the calculation doesn't show which way it moves a threshold.", "threshold_shift_of_all_cells_V": {"mean": -0.094, "standard_error": 0.072, "cells": 128, "mean_from_the_stack_with_no_layer": 0.171}, "r2SCAN": {"vacuum_step_hafnia_less_silica_eV": -2.743, "slab_gap_eV": 3.777, "highest_filled_state_shares": {"O": 0.97, "Si": 0.0, "Hf": 0.0, "Zr": 0.01, "Gd": 0.01}, "lowest_empty_state_shares": {"O": 0.14, "Si": 0.0, "Hf": 0.85, "Zr": 0.01, "Gd": 0.0}, "threshold_shift_V": 1.053, "largest_force_left_eV_per_angstrom": 0.127, "dopants": {"Gd": {"effective_coordination_number": 5.24, "oxygen_bond_angstrom": 2.288, "share_of_its_oxygens_on_Si": 0.62, "share_of_its_oxygens_on_Hf": 0.31}, "Zr": {"effective_coordination_number": 5.44, "oxygen_bond_angstrom": 2.079, "share_of_its_oxygens_on_Si": 0.38, "share_of_its_oxygens_on_Hf": 0.59}}, "Si_O_Si_bridges": 39, "oxygens_on_one_Si": 18, "O_O_bonds": 0}, "structure_from_the_learned_potentials": {"cell_angstrom": [10.5, 10.5, 29.0], "elements": "O O O O O O O O O Si O O Si Si O Si Si Si O O O O O O O Si O O O O O Si O O O O O O O O O O Si Si Si O Si O O O Si O O O Si Si O O Si Si Si O Si O Si Si O O Si O Si Si O Hf O O O O O O O Hf Hf O O O Hf Hf O Hf O O O Hf Hf O Hf O O O Hf O O O O O O Hf O O O O Hf O O Hf O Hf Hf O O O O Hf O Hf O O O O O Hf O Hf Hf O Hf Hf O Hf O Hf O O Zr O Zr O O Zr Zr O O Zr O O O O O O Gd O O O Gd O Zr", "tags": "10010001001010111010110111011000110111100011001000000010111011111011000022212112122111212112221111111212121121222111112212211211122222122122212211111111111111111111111", "positions_angstrom": [[6.362, 10.454, 10.228], [7.977, 2.748, 6.758], [0.426, 9.484, 7.34], [9.744, 7.277, 14.584], [2.584, 2.646, 5.63], [4.185, 0.449, 6.091], [9.515, 9.741, 5.153], [1.625, 5.689, 9.79], [2.039, 4.202, 7.656], [7.746, 1.691, 7.953], [2.178, 7.623, 11.453], [6.371, 1.012, 7.496], [2.425, 0.73, 9.314], [0.568, 9.525, 5.714], [0.954, 0.453, 14.159], [5.331, 5.124, 9.547], [1.82, 6.042, 11.373], [9.56, 9.828, 8.128], [7.876, 8.152, 11.381], [1.297, 8.131, 5.216], [8.5, 6.029, 10.078], [4.314, 8.828, 10.473], [8.597, 4.931, 5.516], [10.204, 9.04, 12.336], [7.614, 2.116, 9.511], [4.121, 3.929, 11.804], [0.085, 3.268, 6.128], [7.582, 5.719, 12.554], [5.94, 6.308, 10.541], [8.351, 9.051, 7.372], [9.152, 0.88, 7.958], [5.559, 10.349, 6.749], [5.381, 4.401, 12.665], [0.631, 5.725, 12.383], [2.138, 6.81, 7.392], [4.048, 0.761, 9.51], [9.63, 9.236, 9.634], [6.936, 2.111, 11.996], [9.404, 5.52, 16.561], [9.245, 4.48, 8.1], [2.243, 1.184, 7.782], [7.773, 6.522, 7.467], [0.085, 1.738, 14.721], [3.071, 5.417, 16.327], [9.147, 3.828, 6.592], [1.614, 5.299, 5.333], [3.772, 8.206, 15.196], [8.038, 7.598, 5.131], [1.598, 0.23, 5.38], [6.657, 4.666, 8.727], [1.607, 3.85, 6.138], [4.051, 5.562, 8.65], [10.165, 6.702, 6.496], [6.602, 9.758, 5.61], [7.33, 1.131, 10.787], [1.216, 6.734, 6.057], [1.616, 1.639, 10.395], [10.082, 9.382, 16.112], [5.009, 9.94, 9.52], [2.69, 1.112, 6.213], [7.443, 6.595, 11.194], [4.732, 3.81, 10.309], [9.091, 9.248, 11.183], [3.652, 4.949, 17.814], [2.771, 9.026, 10.975], [8.066, 5.465, 8.648], [3.464, 2.584, 12.387], [8.594, 0.29, 11.36], [8.619, 6.443, 6.094], [5.19, 9.317, 7.981], [2.451, 5.576, 8.404], [8.099, 9.102, 5.76], [5.557, 3.957, 22.052], [4.087, 7.458, 23.439], [2.791, 2.211, 23.814], [1.446, 7.56, 18.223], [5.234, 9.208, 23.865], [6.888, 5.75, 20.212], [1.691, 2.24, 20.179], [8.086, 3.959, 21.862], [4.046, 2.532, 19.209], [6.673, 5.708, 22.343], [1.423, 2.211, 22.34], [1.182, 4.017, 18.39], [9.416, 2.164, 19.991], [6.859, 7.37, 18.183], [1.424, 9.21, 22.337], [0.263, 5.832, 18.039], [10.485, 2.208, 23.866], [2.797, 4.074, 19.676], [2.196, 8.371, 14.838], [2.792, 9.212, 23.812], [2.79, 5.714, 23.813], [4.087, 0.458, 23.442], [8.19, 3.896, 19.668], [6.854, 2.118, 20.088], [5.822, 1.938, 18.38], [6.471, 4.076, 18.253], [1.566, 5.779, 20.165], [9.414, 7.626, 17.935], [2.895, 0.625, 19.687], [2.837, 7.46, 21.855], [1.516, 0.46, 18.23], [5.232, 5.707, 23.865], [6.374, 3.743, 14.808], [8.041, 5.71, 23.819], [9.44, 0.497, 17.982], [0.432, 8.932, 14.198], [0.307, 3.96, 22.053], [6.988, 0.17, 18.233], [0.308, 7.46, 22.052], [10.485, 9.209, 23.865], [9.338, 7.459, 23.445], [9.025, 1.212, 14.713], [8.983, 3.375, 17.875], [5.46, 5.873, 18.703], [7.272, 9.12, 16.152], [8.468, 7.368, 16.106], [4.086, 3.957, 23.443], [8.087, 0.459, 21.86], [9.622, 9.212, 19.813], [8.043, 2.211, 23.82], [8.088, 7.458, 21.861], [0.283, 9.276, 18.076], [9.334, 5.604, 19.558], [6.674, 2.21, 22.345], [7.047, 9.148, 20.257], [4.447, 7.776, 18.75], [4.578, 0.174, 18.663], [2.837, 0.46, 21.856], [5.559, 0.46, 22.053], [9.34, 0.458, 23.443], [0.308, 0.459, 22.049], [1.422, 5.711, 22.339], [2.796, 7.38, 19.783], [5.234, 2.208, 23.869], [6.675, 9.209, 22.342], [8.341, 0.329, 19.809], [5.561, 7.458, 22.052], [9.337, 3.959, 23.446], [8.042, 9.212, 23.818], [8.232, 7.483, 19.721], [2.834, 3.96, 21.858], [10.484, 5.71, 23.867], [7.299, 3.727, 13.077], [3.533, 4.595, 15.06], [1.885, 1.47, 12.364], [0.389, 2.233, 16.23], [3.106, 5.186, 11.892], [0.221, 2.232, 18.294], [8.212, 0.398, 16.34], [2.014, 9.679, 9.664], [4.396, 9.337, 16.196], [5.635, 9.112, 17.716], [4.691, 7.814, 13.963], [3.916, 6.841, 16.193], [1.466, 5.622, 16.288], [8.859, 3.984, 14.456], [2.604, 10.114, 12.177], [4.137, 5.632, 20.158], [5.246, 5.768, 14.348], [0.627, 2.804, 13.591], [2.06, 9.258, 20.172], [6.953, 2.021, 16.633], [0.24, 5.093, 14.356], [6.97, 6.035, 15.857], [7.792, 4.085, 16.196]]}, "structure_after_r2SCAN": {"cell_angstrom": [10.5, 10.5, 29.0], "elements": "O O O O O O O O O Si O O Si Si O Si Si Si O O O O O O O Si O O O O O Si O O O O O O O O O O Si Si Si O Si O O O Si O O O Si Si O O Si Si Si O Si O Si Si O O Si O Si Si O Hf O O O O O O O Hf Hf O O O Hf Hf O Hf O O O Hf Hf O Hf O O O Hf O O O O O O Hf O O O O Hf O O Hf O Hf Hf O O O O Hf O Hf O O O O O Hf O Hf Hf O Hf Hf O Hf O Hf O O Zr O Zr O O Zr Zr O O Zr O O O O O O Gd O O O Gd O Zr", "tags": "10010001001010111010110111011000110111100011001000000010111011111011000022212112122111212112221111111212121121222111112212211211122222122122212211111111111111111111111", "positions_angstrom": [[6.369, 10.465, 10.222], [7.977, 2.748, 6.758], [0.426, 9.484, 7.34], [9.744, 7.399, 14.558], [2.584, 2.646, 5.63], [4.185, 0.449, 6.091], [9.515, 9.741, 5.153], [1.626, 5.699, 9.787], [2.039, 4.202, 7.656], [7.746, 1.691, 7.953], [2.201, 7.635, 11.473], [6.371, 1.012, 7.496], [2.429, 0.723, 9.299], [0.568, 9.525, 5.714], [0.879, 0.538, 14.123], [5.326, 5.119, 9.531], [1.829, 6.065, 11.356], [9.56, 9.828, 8.128], [7.856, 8.179, 11.384], [1.297, 8.131, 5.216], [8.475, 6.032, 10.091], [4.325, 8.853, 10.497], [8.597, 4.931, 5.516], [10.206, 9.078, 12.304], [7.614, 2.133, 9.512], [4.101, 3.919, 11.766], [0.085, 3.268, 6.128], [7.496, 5.785, 12.575], [5.914, 6.317, 10.53], [8.351, 9.051, 7.372], [9.152, 0.88, 7.958], [5.559, 10.349, 6.749], [5.372, 4.368, 12.616], [0.611, 5.753, 12.333], [2.138, 6.81, 7.392], [4.048, 0.762, 9.512], [9.62, 9.234, 9.633], [6.918, 2.115, 12.004], [9.37, 5.687, 16.534], [9.245, 4.48, 8.1], [2.243, 1.184, 7.782], [7.773, 6.522, 7.467], [0.018, 1.848, 14.634], [3.072, 5.606, 16.233], [9.147, 3.828, 6.592], [1.614, 5.299, 5.333], [3.771, 8.383, 15.103], [8.038, 7.598, 5.131], [1.598, 0.23, 5.38], [6.657, 4.666, 8.727], [1.607, 3.85, 6.138], [4.051, 5.562, 8.65], [10.165, 6.702, 6.496], [6.602, 9.758, 5.61], [7.323, 1.15, 10.783], [1.216, 6.734, 6.057], [1.605, 1.644, 10.362], [10.033, 9.542, 16.034], [5.017, 9.945, 9.516], [2.69, 1.112, 6.213], [7.412, 6.626, 11.182], [4.713, 3.797, 10.275], [9.073, 9.271, 11.166], [3.651, 5.113, 17.713], [2.778, 9.041, 10.986], [8.066, 5.465, 8.648], [3.439, 2.582, 12.357], [8.588, 0.314, 11.363], [8.619, 6.443, 6.094], [5.19, 9.317, 7.981], [2.451, 5.576, 8.404], [8.099, 9.102, 5.76], [5.552, 4.136, 21.934], [4.083, 7.637, 23.322], [2.787, 2.39, 23.697], [1.416, 7.764, 18.15], [5.229, 9.386, 23.747], [6.86, 5.931, 20.122], [1.677, 2.417, 20.082], [8.082, 4.138, 21.744], [4.01, 2.7, 19.11], [6.669, 5.886, 22.225], [1.418, 2.389, 22.222], [1.151, 4.194, 18.306], [9.394, 2.328, 19.907], [6.843, 7.52, 18.096], [1.419, 9.388, 22.22], [0.251, 6.024, 17.972], [10.48, 2.386, 23.748], [2.778, 4.245, 19.556], [2.181, 8.517, 14.812], [2.788, 9.391, 23.694], [2.786, 5.892, 23.696], [4.082, 0.636, 23.324], [8.166, 4.071, 19.57], [6.828, 2.292, 19.99], [5.786, 2.103, 18.292], [6.456, 4.252, 18.185], [1.551, 5.962, 20.055], [9.397, 7.799, 17.861], [2.866, 0.805, 19.575], [2.832, 7.638, 21.737], [1.476, 0.618, 18.153], [5.227, 5.886, 23.747], [6.347, 3.867, 14.775], [8.037, 5.889, 23.701], [9.404, 0.668, 17.893], [0.422, 9.027, 14.149], [0.302, 4.139, 21.935], [6.952, 0.345, 18.15], [0.303, 7.639, 21.934], [10.481, 9.388, 23.747], [9.333, 7.638, 23.327], [8.952, 1.346, 14.603], [8.96, 3.54, 17.816], [5.441, 6.043, 18.615], [7.251, 9.254, 16.103], [8.443, 7.502, 16.038], [4.081, 4.136, 23.325], [8.083, 0.638, 21.743], [9.582, 9.394, 19.711], [8.039, 2.39, 23.702], [8.084, 7.637, 21.743], [0.23, 9.453, 17.97], [9.298, 5.78, 19.473], [6.67, 2.388, 22.227], [7.02, 9.32, 20.156], [4.431, 7.94, 18.667], [4.54, 0.358, 18.555], [2.832, 0.638, 21.738], [5.554, 0.638, 21.935], [9.335, 0.636, 23.326], [0.304, 0.638, 21.931], [1.418, 5.89, 22.221], [2.777, 7.567, 19.676], [5.229, 2.387, 23.752], [6.67, 9.388, 22.224], [8.313, 0.51, 19.7], [5.556, 7.637, 21.934], [9.332, 4.137, 23.329], [8.038, 9.39, 23.7], [8.21, 7.656, 19.615], [2.83, 4.138, 21.741], [10.48, 5.888, 23.75], [7.283, 3.75, 13.056], [3.478, 4.785, 14.944], [1.844, 1.494, 12.313], [0.332, 2.382, 16.132], [3.116, 5.203, 11.881], [0.191, 2.403, 18.201], [8.166, 0.546, 16.247], [2.021, 9.676, 9.668], [4.392, 9.522, 16.098], [5.612, 9.277, 17.624], [4.655, 8.008, 13.842], [3.937, 7.016, 16.101], [1.465, 5.821, 16.262], [8.84, 4.082, 14.434], [2.566, 10.132, 12.186], [4.107, 5.801, 20.048], [5.254, 5.934, 14.158], [0.578, 2.878, 13.491], [2.063, 9.437, 20.093], [6.944, 2.193, 16.583], [0.264, 5.153, 14.324], [6.939, 6.192, 15.767], [7.75, 4.252, 16.146]]}, "run_times": ["melt and quench of 2 cells with the learned potential PET-MAD, 64 runs (167 atoms): 2,199 to 8,080 s each on 4 vCPUs (AMD EPYC, Intel Xeon).", "r²SCAN relaxation in VASP, 128 runs (167 atoms): 835 to 5,429 s each on 16 vCPUs (AMD EPYC, Intel Xeon).", "HSE06 single point in VASP, 4 runs (167 atoms): 1,705 to 3,071 s each on 16 vCPUs (AMD EPYC, Intel Xeon)."]}